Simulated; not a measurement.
{"formula": "YAl3", "space_group": "P6_3/mmc", "property": "relaxed structure and ground state", "method": {"name": "r²SCAN0", "program": "dft", "in_general": "The crystal is relaxed with density functional theory in a plane-wave PAW code, using r²SCAN0, a hybrid of r²SCAN with a quarter of exact exchange, with spin. DFT starts from a learned potential's guess (PET-MAD or PET-OMat) where that lies near the starting structure, and from the starting structure too where the guess goes far. A few collinear magnetic orders are tried wherever a moment survives, and the relaxation keeps the starting symmetry unless such an order lowers it. All this is at 0 K, for perfectly ordered crystals, without zero-point energy, spin–orbit coupling, a Hubbard U or long-range dispersion forces. Here r²SCAN relaxes each crystal first and searches its magnetic orders. r²SCAN0 then relaxes it again on a coarser k-mesh, and its energy is corrected to the usual mesh by the change that r²SCAN shows between the two. In HSE06, where we tested it, that leaves an error of about 2 meV per atom in an insulator, and up to 20 in a metal. Where both functionals give a crystal no moments and a gap of over 0.15 eV, and r²SCAN shows that the coarser mesh displaces its structure, that is corrected in the same way."}, "notes": ["r²SCAN0 began from r²SCAN's result, and ran on a coarser k-mesh. Its energy is corrected to the usual mesh by the change that r²SCAN shows between the two, which in a metal leaves it uncertain by 5 to 20 meV per atom."], "structure": {"cell": {"a": 6.257, "c": 4.617}, "sites": [["Y", "2c", "1/3", "2/3", 0.25], ["Al", "6h", 0.8556, 0.7112, 0.25]], "relaxed_in": "r²SCAN0", "starting_structure": "a calculated one from the Materials Project", "before_relaxation": {"space_group": "P6_3/mmc", "cell": {"a": 6.266, "c": 4.595}, "sites": [["Y", "2c", "1/3", "2/3", 0.25], ["Al", "6h", 0.8548, 0.7096, 0.25]]}}, "values": {"volume_Å3_per_atom": 19.57, "density_g_per_cm3": 3.6, "formation_energy_eV_per_atom": -0.502, "band_gap_eV": 0.0, "magnetic_order": "none"}, "notes_on_the_results": {"notes": ["Relaxed YAl₃: space group P6_3/mmc, 8 atoms in the primitive cell, 19.57 Å³ per atom, 3.60 g/cm³", "Neighbours: Y has 12 Al (6 at 3.09 and 6 at 3.14 Å) [anticuboctahedron]. Al has 6 Al (2 at 2.71 and 4 at 2.79 Å) and 4 Y (2 at 3.09 and 2 at 3.14 Å).", "Formation energy: −0.502 eV per atom, from hcp Y (space group P6_3/mmc, antiferromagnetic in the lowest state that our search found in r²SCAN0, unlike the real metal) and fcc Al (space group Fm-3m).", "Magnetism: no moments.", "r²SCAN had relaxed the crystal to 19.63 Å³ per atom.", "Band gap (r²SCAN0): none, so it is a metal."]}, "run_times": {"this_calculation": ["r²SCAN single point, 6 runs (8 atoms): from 3 s (96 k-points) to 5 s (704 k-points) on 4 vCPUs, summing to 26 s.", "r²SCAN relaxation, 2 runs (8 atoms): 7 s (288 k-points, 4 steps) and 8 s (704 k-points, 5 steps) on 4 vCPUs.", "r²SCAN0 relaxation (8 atoms, 96 k-points, 4 steps): 41 s on 16 vCPUs (AMD EPYC).", "Together these used 14 vCPU-minutes."]}}